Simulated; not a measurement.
{"formula": "LaMgPt2Ga", "space_group": "I-4m2", "property": "electric field gradients and quadrupole couplings", "method": {"name": "r²SCAN", "program": "dft", "known_error": "These runs use's own PAW data, which differ from the ground state's."}, "notes": ["The gradients are for atoms at rest. Vzz is the tensor's principal value of largest size. A coupling is the size of eQVzz/h, for the isotope's tabulated quadrupole moment Q (Stone, IAEA, INDC(NDS)-0833, 2021).", "Spin–orbit coupling is left out, which can move the gradients at and beside Pt. In our tests it moved some heavy elements' by next to nothing, and Bi's in Bi₂Se₃ by over half.", "We haven't compared a gradient at Pt with measurement, so the known error doesn't cover it."], "caution": "Some of these results are doubtful; see the notes after them.", "structure": {"cell": {"a": 4.114, "c": 12}, "sites": [["La", "2a", 0, 0, 0], ["Mg", "2c", 0, 0.5, 0.25], ["Pt", "4e", 0, 0, 0.386], ["Ga", "2d", 0, 0.5, 0.75]], "relaxed_in": "r²SCAN", "starting_structure": "a calculated one from the Alexandria database"}, "values": {"sites": {"La": {"Vzz_1e21_V_per_m2": 12.3, "asymmetry": 0.0, "isotope": "139La", "quadrupole_coupling_size_MHz": 61.2, "highest_NQR_line_MHz": 13.1}, "Mg": {"Vzz_1e21_V_per_m2": -0.12, "asymmetry": 0.0, "isotope": "25Mg", "quadrupole_coupling_size_MHz": 0.586, "highest_NQR_line_MHz": 0.176}, "Pt": {"Vzz_1e21_V_per_m2": -22.9, "asymmetry": 0.85, "Vzz_axis": "along c (towards a neighbouring Pt)"}, "Ga": {"Vzz_1e21_V_per_m2": -1.37, "asymmetry": 0.0, "isotope": "69Ga", "quadrupole_coupling_size_MHz": 5.67, "highest_NQR_line_MHz": 2.84}}}, "ground_state": {"method": "r²SCAN", "program": "dft", "energy_above_hull_meV_per_atom": 19, "magnetic_order": "none"}, "notes_on_the_results": {"notes": ["By Löwdin's projections in the DFT code, Pt's d orbitals hold 9.14 electrons, and dxy + dx²−y² − (dxz + dyz)/2 − dz² is +0.04, with z along the axis of Vzz. These counts move charge from anions to cations, so they compare only between sites with like neighbours, and to about 0.03 electron. A positive imbalance makes Vzz more positive, but uneven p orbitals, which aren't counted, often outweigh it.", "The gradient at Pt is what is left of large parts that cancel.", "At La, Mg and Ga, a coarser mesh of k-points may change the gradient by up to a quarter, or by 0.04 × 10²¹ V/m² where it is small.", "Where the asymmetry is near 1, Vzz's sign and axis say little."]}, "run_times": {"this_property": ["r²SCAN single point with electric field gradients (5 atoms, 4,000 k-points): 2.4 min on 4 vCPUs (Intel Xeon).", "r²SCAN single point with electric field gradients on a coarser k-mesh as a check (5 atoms, 1,944 k-points): 22 s on 4 vCPUs (Intel Xeon).", "r²SCAN single point (5 atoms, 864 k-points): 21 s on 4 vCPUs (AMD EPYC).", "Together these used 13 vCPU-minutes."]}}